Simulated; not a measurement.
{"formula": "C10H14CdN4O4", "space_group": "P-1", "property": "phonon spectrum", "method": {"name": "harmonic phonons by finite displacements in r²SCAN+rVV10", "program": "The DFT code for the forces and phonopy 4.13 for the interpolation, with our own scripts for the force constants and sums", "known_error": "In our tests of r²SCAN on insulators without moments, the highest optical frequency at Γ, without any longitudinal shift, was typically 1.3% from the measured one (91 crystals) and the entropy at 298 K 1.2% (62), with nine in ten within about 6 and 4%, but one soft polar mode was 30% too low."}, "notes": ["The force constants are from frozen waves at 8 distinct wavevectors, on a superlattice that is at least 10 Å across.", "The LO–TO splitting is from Born charges and ε∞ found by perturbation theory with r²SCAN.", "The sums over the modes are given whether or not the crystal survives to each temperature, and leave out anharmonicity and thermal expansion.", "An instability between the calculated wavevectors could be missed, as could a weak one to a uniform strain.", "The Debye temperature is that of a Debye spectrum with the same mean frequency, and can lie far from the usual one, which rests on the sound waves.", "The dispersion's lines are in the reciprocal axes of the conventional cell, and run from Γ up to the wave that doubles the primitive cell. A point with * is interpolated, which is least sure for the lowest branches, and can make a real mode imaginary. At ζ = 0 the longitudinal modes have their shift for that direction. Only the lowest and the highest modes are listed, and … stands for the rest.", "Wavevectors q are in the reciprocal axes of the conventional cell.", "The remaining notes are on the crystal's structure and ground state.", "The gap in r²SCAN+rVV10 is typically 20 to 30% too narrow, by our tests."], "caution": "Some of these results are doubtful; see the notes after them.", "values": {"has_imaginary_modes": null, "highest_frequency_cm-1": 3269, "optical_frequencies_at_gamma_cm-1": [58, 64, 82, 85, 103, 110, 116, 118, 126, 129, 138, 143, 153, 162, 165, 171, 176, 178, 184, 195, 211, 215, 224, 224, 240, 250, 494, 496, 618, 618, 634, 637, 658, 658, 666, 669, 778, 782, 872, 875, 899, 900, 919, 928, 930, 930, 939, 943, 963, 969, 1040, 1040, 1054, 1059, 1063, 1066, 1081, 1084, 1167, 1174, 1191, 1193, 1300, 1301, 1361, 1363, 1385, 1388, 1399, 1404, 1435, 1435, 1454, 1463, 1470, 1475, 1518, 1520, 1549, 1565, 1588, 1589, 3028, 3029, 3034, 3041, 3098, 3101, 3144, 3145, 3217, 3217, 3245, 3246, 3268, 3269], "frequencies_at_zone_boundary_cm-1": {"q = (0, 0, 1/2)": [10, 37, 43, 54, 71, 76, 82, 93, 114, 116, 121, 128, 135, 139, 146, 153, 163, 164, 175, 177, 180, 186, 193, 208, 209, 222, 237, 242, 244, 493, 498, 616, 620, 636, 636, 659, 660, 667, 669, 779, 786, 871, 875, 899, 901, 920, 927, 928, 930, 940, 943, 963, 972, 1040, 1041, 1056, 1059, 1063, 1065, 1081, 1085, 1167, 1175, 1190, 1193, 1300, 1301, 1361, 1362, 1389, 1391, 1406, 1416, 1435, 1436, 1456, 1463, 1470, 1474, 1518, 1520, 1548, 1568, 1588, 1589, 3030, 3030, 3034, 3063, 3098, 3101, 3144, 3145, 3217, 3217, 3245, 3246, 3268, 3269], "q = (0, 1/2, 0)": [22, 32, 46, 53, 66, 87, 94, 96, 111, 115, 120, 121, 132, 141, 145, 151, 152, 170, 171, 173, 179, 187, 199, 215, 216, 219, 238, 242, 246, 493, 497, 618, 620, 635, 636, 658, 658, 666, 669, 775, 789, 871, 878, 900, 901, 924, 925, 929, 931, 941, 944, 965, 968, 1038, 1042, 1056, 1059, 1065, 1065, 1082, 1085, 1168, 1173, 1190, 1193, 1299, 1302, 1361, 1365, 1387, 1388, 1398, 1404, 1435, 1436, 1455, 1464, 1470, 1475, 1518, 1520, 1546, 1572, 1587, 1588, 3029, 3029, 3036, 3039, 3098, 3101, 3144, 3145, 3217, 3218, 3245, 3246, 3268, 3269], "q = (0, 1/2, 1/2)": [30, 45, 55, 64, 67, 71, 98, 103, 104, 110, 117, 131, 134, 143, 146, 152, 157, 168, 172, 176, 178, 185, 195, 209, 219, 222, 224, 239, 250, 495, 496, 618, 619, 635, 636, 658, 661, 666, 670, 776, 786, 871, 878, 899, 901, 924, 925, 928, 929, 941, 944, 966, 967, 1039, 1042, 1058, 1058, 1062, 1066, 1080, 1087, 1168, 1175, 1191, 1193, 1299, 1302, 1359, 1363, 1388, 1388, 1406, 1409, 1435, 1436, 1453, 1464, 1470, 1474, 1519, 1520, 1548, 1572, 1588, 1589, 3030, 3030, 3044, 3047, 3098, 3101, 3144, 3145, 3217, 3218, 3245, 3246, 3269, 3269], "q = (1/2, 0, 1/2)": [42, 45, 52, 71, 86, 88, 92, 97, 101, 112, 121, 129, 131, 136, 138, 152, 152, 155, 167, 176, 177, 181, 190, 194, 217, 232, 234, 236, 261, 492, 494, 617, 620, 639, 642, 656, 657, 666, 669, 784, 785, 860, 865, 906, 910, 919, 927, 928, 929, 938, 942, 969, 971, 1038, 1041, 1056, 1056, 1063, 1066, 1082, 1084, 1172, 1172, 1189, 1194, 1298, 1300, 1363, 1364, 1387, 1389, 1399, 1399, 1435, 1437, 1454, 1462, 1473, 1475, 1519, 1521, 1570, 1583, 1588, 1615, 3030, 3031, 3033, 3039, 3098, 3101, 3143, 3144, 3217, 3217, 3246, 3246, 3269, 3269], "q = (1/2, 0, 0)": [45, 50, 57, 65, 83, 84, 95, 101, 114, 117, 117, 129, 133, 136, 141, 145, 149, 151, 166, 175, 182, 182, 186, 210, 211, 222, 232, 242, 259, 493, 494, 618, 619, 639, 642, 656, 657, 665, 670, 782, 788, 859, 867, 907, 908, 918, 926, 928, 930, 939, 941, 968, 971, 1039, 1041, 1056, 1057, 1062, 1064, 1082, 1082, 1172, 1172, 1188, 1195, 1298, 1299, 1363, 1363, 1385, 1387, 1399, 1403, 1436, 1437, 1455, 1462, 1473, 1474, 1519, 1521, 1569, 1581, 1590, 1616, 3030, 3031, 3032, 3039, 3098, 3101, 3143, 3144, 3217, 3217, 3245, 3246, 3269, 3269], "q = (1/2, 1/2, 1/2)": [45, 56, 64, 73, 73, 76, 87, 101, 104, 117, 118, 126, 133, 135, 148, 150, 151, 158, 163, 175, 178, 185, 186, 209, 214, 222, 232, 243, 260, 493, 494, 618, 620, 639, 642, 656, 657, 665, 669, 781, 788, 858, 867, 906, 910, 922, 924, 928, 929, 940, 940, 969, 970, 1039, 1040, 1054, 1057, 1064, 1066, 1083, 1083, 1172, 1173, 1189, 1194, 1299, 1299, 1361, 1365, 1386, 1389, 1398, 1400, 1435, 1437, 1451, 1469, 1472, 1475, 1519, 1521, 1566, 1583, 1591, 1608, 3030, 3031, 3033, 3037, 3098, 3101, 3143, 3144, 3217, 3217, 3245, 3246, 3269, 3269], "q = (1/2, 1/2, 0)": [47, 52, 65, 76, 81, 84, 86, 96, 110, 115, 124, 125, 127, 134, 146, 148, 154, 160, 164, 172, 176, 184, 192, 193, 221, 230, 234, 236, 258, 493, 495, 618, 620, 638, 642, 656, 657, 666, 668, 780, 790, 859, 866, 907, 910, 921, 924, 927, 930, 940, 940, 969, 970, 1039, 1041, 1054, 1060, 1062, 1063, 1082, 1082, 1171, 1174, 1190, 1193, 1298, 1299, 1362, 1364, 1385, 1387, 1400, 1403, 1436, 1437, 1451, 1468, 1472, 1474, 1519, 1520, 1563, 1582, 1593, 1610, 3030, 3031, 3034, 3035, 3098, 3101, 3143, 3144, 3217, 3217, 3245, 3246, 3269, 3269]}, "dispersion_cm-1": {"(ζ, 0, 0)": {"ζ = 0": [0, 0, 0, 58, 65, 82, 85, 104, 110, 118, 119, 129, 129, 138, 148, 153, 163, "…", 3217, 3245, 3246, 3268, 3269], "ζ = 1/4*": [32, 40, 59, 64, 75, 78, 87, 99, 113, 116, 124, 126, 131, 134, 141, "…", 3217, 3245, 3246, 3268, 3269], "ζ = 1/2": [45, 50, 57, 65, 83, 84, 95, 101, 114, 117, 117, 129, 133, 136, 141, "…", 3217, 3245, 3246, 3269, 3269]}, "(0, ζ, 0)": {"ζ = 0": [0, 0, 0, 58, 65, 84, 85, 103, 110, 118, 118, 129, 133, 138, 150, 153, 163, "…", 3218, 3245, 3246, 3268, 3269], "ζ = 1/4*": [13, 21, 37, 53, 74, 78, 87, 98, 114, 117, 118, 124, 136, 141, 149, "…", 3218, 3245, 3246, 3268, 3269], "ζ = 1/2": [22, 32, 46, 53, 66, 87, 94, 96, 111, 115, 120, 121, 132, 141, 145, "…", 3218, 3245, 3246, 3269, 3269]}, "(0, 0, ζ)": {"ζ = 0": [0, 0, 0, 58, 64, 82, 85, 103, 110, 116, 118, 127, 129, 138, 145, 153, 163, "…", 3217, 3245, 3246, 3268, 3269], "ζ = 1/4*": [7, 23, 30, 56, 71, 78, 85, 94, 115, 115, 122, 126, 132, 138, 146, "…", 3217, 3245, 3245, 3268, 3269], "ζ = 1/2": [10, 37, 43, 54, 71, 76, 81, 93, 114, 116, 121, 128, 135, 139, 146, "…", 3217, 3245, 3245, 3269, 3269]}}, "density_of_states": {"bin_width_cm-1": 200, "percent_of_modes": [23, 6, 2, 10, 12, 12, 7, 13, 1, 0, 0, 0, 0, 0, 0, 8, 6]}, "mean_frequency_cm-1": 1104, "mean_frequency_by_element_cm-1": {"Cd": 116, "C": 843, "O": 477, "N": 756, "H": 1638}, "debye_temperature_of_the_mean_frequency_K": 2117, "widest_gap_cm-1": 1412, "branch_groups": [{"branches": 29, "range_cm-1": [0, 261], "kinetic_energy_percent": {"C": 35, "O": 23, "N": 16, "H": 15, "Cd": 10}}, {"branches": 2, "range_cm-1": [490, 498], "kinetic_energy_percent": {"O": 54, "H": 24, "C": 21}}, {"branches": 2, "range_cm-1": [616, 620], "kinetic_energy_percent": {"C": 45, "H": 35, "O": 20}}, {"branches": 2, "range_cm-1": [634, 642], "kinetic_energy_percent": {"C": 59, "H": 21, "N": 20}}, {"branches": 4, "range_cm-1": [656, 670], "kinetic_energy_percent": {"C": 31, "N": 31, "O": 27, "H": 10}}, {"branches": 2, "range_cm-1": [775, 794], "kinetic_energy_percent": {"H": 85, "C": 13}}, {"branches": 2, "range_cm-1": [858, 878], "kinetic_energy_percent": {"H": 75, "C": 24}}, {"branches": 2, "range_cm-1": [898, 910], "kinetic_energy_percent": {"H": 73, "C": 25}}, {"branches": 6, "range_cm-1": [918, 945], "kinetic_energy_percent": {"C": 41, "H": 31, "O": 15, "N": 12}}, {"branches": 2, "range_cm-1": [963, 974], "kinetic_energy_percent": {"H": 52, "N": 23, "C": 20}}, {"branches": 2, "range_cm-1": [1038, 1042], "kinetic_energy_percent": {"H": 63, "C": 27}}, {"branches": 4, "range_cm-1": [1053, 1066], "kinetic_energy_percent": {"H": 58, "C": 30, "N": 10}}, {"branches": 2, "range_cm-1": [1080, 1088], "kinetic_energy_percent": {"H": 62, "N": 24, "C": 13}}, {"branches": 2, "range_cm-1": [1167, 1175], "kinetic_energy_percent": {"H": 45, "C": 32, "N": 23}}, {"branches": 2, "range_cm-1": [1188, 1195], "kinetic_energy_percent": {"N": 41, "C": 33, "H": 26}}, {"branches": 2, "range_cm-1": [1298, 1302], "kinetic_energy_percent": {"N": 40, "H": 37, "C": 23}}, {"branches": 2, "range_cm-1": [1359, 1365], "kinetic_energy_percent": {"H": 73, "C": 20}}, {"branches": 4, "range_cm-1": [1385, 1421], "kinetic_energy_percent": {"C": 43, "H": 33, "N": 13, "O": 11}}, {"branches": 2, "range_cm-1": [1434, 1437], "kinetic_energy_percent": {"C": 74, "H": 22}}, {"branches": 4, "range_cm-1": [1451, 1475], "kinetic_energy_percent": {"H": 81, "C": 14}}, {"branches": 2, "range_cm-1": [1518, 1521], "kinetic_energy_percent": {"C": 65, "H": 23, "N": 12}}, {"branches": 4, "range_cm-1": [1546, 1616], "kinetic_energy_percent": {"C": 42, "H": 33, "N": 13, "O": 13}}, {"branches": 4, "range_cm-1": [3028, 3084], "kinetic_energy_percent": {"H": 94}}, {"branches": 2, "range_cm-1": [3098, 3101], "kinetic_energy_percent": {"H": 91}}, {"branches": 2, "range_cm-1": [3143, 3145], "kinetic_energy_percent": {"H": 90}}, {"branches": 2, "range_cm-1": [3217, 3218], "kinetic_energy_percent": {"H": 91}}, {"branches": 2, "range_cm-1": [3245, 3246], "kinetic_energy_percent": {"H": 91}}, {"branches": 2, "range_cm-1": [3268, 3269], "kinetic_energy_percent": {"H": 91}}], "zero_point_energy_meV_per_atom": 205.2, "vibrational_free_energy_meV_per_atom": {"50 K": 205, "100 K": 204, "200 K": 197, "298 K": 186, "600 K": 135, "1000 K": 29}, "vibrational_entropy_J_per_K_mol_atoms": {"50 K": 1.5, "100 K": 4.2, "200 K": 8.5, "298 K": 12.0, "600 K": 20.8, "1000 K": 29.8}, "isochoric_heat_capacity_J_per_K_mol_atoms": {"50 K": 2.6, "100 K": 5.1, "200 K": 7.6, "298 K": 9.8, "600 K": 15.6, "1000 K": 19.5}, "isochoric_specific_heat_at_298_K_J_per_g_K": 0.882, "mean_on_site_force_constant_N_per_m": {"Cd": 133, "C": 833, "O": 401, "N": 750, "H": 227}, "rms_displacement_along_one_axis_at_298_K_Å": null, "rms_displacement_along_one_axis_at_0_K_Å": null, "rms_displacement_by_axis_at_298_K_Å": null}, "structure": {"cell": {"a": 5.13, "b": 7.584, "c": 8.948, "alpha": 67.68, "beta": 89.49, "gamma": 73.84}, "sites": [["Cd", "1a", 0, 0, 0], ["C", "2i", -0.0058, 0.6474, 0.6953], ["C", "2i", 0.0896, 0.7784, 0.7394], ["C", "2i", 0.2041, 0.3964, 0.2026], ["C", "2i", 0.4417, 0.7821, 0.3828], ["C", "2i", 0.4262, 0.1933, 0.7724], ["O", "2i", 0.1981, 0.1615, 0.7783], ["O", "2i", 0.4507, 0.7899, 0.1129], ["N", "2i", 0.041, 0.1883, 0.1397], ["N", "2i", 0.2195, 0.2948, 0.1069], ["H", "2i", 0.058, 0.5924, 0.6022], ["H", "2i", 0.2404, 0.8531, 0.6898], ["H", "2i", 0.2346, 0.7749, 0.3703], ["H", "2i", 0.328, 0.4944, 0.19], ["H", "2i", 0.3488, 0.2807, 0.0192], ["H", "2i", 0.4406, 0.9055, 0.4175], ["H", "2i", 0.4333, 0.354, 0.5199]], "relaxed_in": "r²SCAN+rVV10", "starting_structure": "a measured one from the Crystallography Open Database"}, "ground_state": {"method": "r²SCAN+rVV10", "program": "dft", "energy_above_hull_meV_per_atom": 172, "magnetic_order": "none"}, "notes_on_the_results": {"notes": ["The mode of 10 cm⁻¹ at q = (0, 0, 1/2) is within the calculation's noise of zero, and so might be imaginary.", "The optical frequencies at Γ are without the shift of the longitudinal modes, which takes none above the highest.", "The zone's boundary is listed only where a wave doubles the cell. The softest mode there has 34% of its kinetic energy on Cd, 29% on C, 19% on O and 15% on N.", "A mode at Γ or on the zone's boundary is too soft, beside the calculation's noise, to be sure of its frequency or that it's real, so the displacements are unsettled and may be far off, and the sums at 50 to 200 K are less sure than the rest.", "The remaining notes are on the crystal's structure and ground state.", "Its volume ends 8% smaller than in the measured structure from which it began. The calculation leaves out thermal and zero-point expansion."]}, "run_times": {"this_property": ["r²SCAN+rVV10 single point, 460 runs: from 5 s (33 atoms, 48 k-points) to 43 s (66 atoms, 24 k-points) on 16 vCPUs, summing to 2.6 h.", "r²SCAN DFPT permittivity and Born charges with their ground state (33 atoms, 36 k-points, further k-points of its own for the field's response): 13 s on 16 vCPUs (Intel Xeon).", "phonopy, phonon spectrum and thermal properties from given force constants (33 atoms): 21 s on 4 vCPUs (AMD EPYC).", "phonopy, phonon density of states from given force constants (33 atoms): 8 s on 4 vCPUs (AMD EPYC).", "phonopy, phonon dispersion from given force constants (33 atoms): 2 s on 4 vCPUs (AMD EPYC).", "Together these used 42 vCPU-hours."]}}